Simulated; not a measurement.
{"formula": "MgGa2GeO6", "space_group": "C2/c", "property": "lattice thermal conductivity", "of": {"temperature_K": 600}, "method": {"name": "the phonons' Boltzmann equation with three-phonon, four-phonon and isotope scattering, and wave-like tunnelling between branches, on forces from r²SCAN", "program": "The DFT code, phono3py 4.13 and FourPhonon 1.3, with our own scripts for the force constants", "known_error": "In our tests near 300 K, some in PBEsol, crystals that were too anharmonic for this method or had imaginary modes came out at 0.3 to 4 times the measured value."}, "notes": ["The crystal is taken as perfectly ordered, and any mixing of its elements on one kind of site, as in a solid solution, would usually lower the conductivity, and greatly if their masses differ widely.", "An element's sites are numbered in the order in which the structure lists them.", "Wavevectors q are in the reciprocal axes of the conventional cell. After ≡ comes the shortest equivalent one.", "The remaining notes are on the crystal's structure and ground state.", "The gap in r²SCAN is typically 20 to 30% too narrow, by our tests."], "caution": "Some of these results are doubtful; see the notes after them.", "structure": {"cell": {"a": 9.076, "b": 10.339, "c": 5.5, "beta": 114.21}, "sites": [["Mg", "4e", 0, 0.0986, 0.25], ["Ga", "8f", 0.1383, 0.4182, 0.1787], ["Ge", "4e", 0, 0.8155, 0.25], ["O", "8f", 0.1076, 0.2434, 0.0726], ["O", "8f", 0.1174, 0.4293, 0.4961], ["O", "8f", 0.1234, 0.0747, 0.6673]], "relaxed_in": "r²SCAN", "starting_structure": "a calculated one from the Alexandria database"}, "values": {"conductivity_W_per_m_K": null}, "ground_state": {"method": "r²SCAN", "program": "dft", "energy_above_hull_meV_per_atom": 126, "magnetic_order": "none"}, "notes_on_the_results": {"notes": ["The conductivity isn't settled, since at 600 K the calculated widths of its phonons are on average 10.2% of their frequencies, and we trust this perturbation theory only up to 8%. The fitted force constants give no imaginary phonon.", "The solution itself came to 2.03 W/(m K), as a mean over directions. That and the figures below may be far off, and count as no values. In our tests, crystals that were too anharmonic mostly came out at 0.4 to 0.9 times their measured conductivities, but CuI at 4 times. The force constants were fitted to the forces in 70 randomly displaced supercells, with Born charges found by perturbation theory with r²SCAN.", "By direction, the solution came to 2.20 W/(m K) along a, 1.79 along b and 2.04 along c, and its principal values are 1.79, 2.03 and 2.28. The lowest lies along b.", "The heat capacity is 3.21 MJ/(m³ K). In displacements as large as classical thermal motion's, the cubic forces are 21% of the harmonic ones. The strongest bonds set that figure, which says little of a loosely held atom. Over all the modes, most of which carry little heat, the phonons' widths are on average 10.2% of their frequencies. Four-phonon collisions make 16% of the scattering of those that carry the heat.", "Half of the heat is carried by phonons below 54 cm⁻¹, and nine tenths below 232, in a spectrum that reaches 865 and whose widest gap runs from 577 to 677. Half is carried by free paths of over 14 nm, in modes that hold 0.33% of the heat capacity. Half is carried by phonons that are faster than 3.4 km/s, and half by those that live longer than 3.6 ps. These medians follow whichever modes still carry the heat, so more scattering can raise them.", "By frequency, in steps of 50 cm⁻¹ from zero, the shares of the heat are 44, 33, 7, 4, 2, 1, 1, 1 and 1%, with 5% above 450. By branch, counted from the lowest at each wavevector, the first 6 carry 24, 33, 20, 2, 1 and 1%, and the other 54 together 18%.", "These are the 8 modes with the largest shares of the heat on this mesh of 350 wavevectors, each with its number of equivalent wavevectors, its frequency, speed and lifetime, and their joint share: branch 2 at q = (0, 1/5, 0), ×2, 25 cm⁻¹, 3.8 km/s, 31 ps, 5.3%; branch 2 at q = (0, 0, 1/7), ×2, 35 cm⁻¹, 3.5 km/s, 20 ps, 4.3%; branch 2 at q = (1/5, 0, 0), ×2, 29 cm⁻¹, 3.5 km/s, 17 ps, 3.3%; branch 1 at q = (1/5, 1/5, −1/7), ×4, 37 cm⁻¹, 3.5 km/s, 8.7 ps, 2.9%; branch 1 at q = (1/5, 0, 0), ×2, 28 cm⁻¹, 3.5 km/s, 15 ps, 2.8%; branch 2 at q = (1/5, 1/5, 0), ×4, 39 cm⁻¹, 3.8 km/s, 7.5 ps, 2.7%; branch 3 at q = (0, 0, 1/7), ×2, 53 cm⁻¹, 5.2 km/s, 5.6 ps, 2.6%; branch 3 at q = (0, 1/5, 1/7), ×4, 67 cm⁻¹, 5.1 km/s, 3.6 ps, 2.5%. The modes nearest Γ also stand for the longer waves that the mesh misses, so their shares, and those of the lowest frequencies, depend on the mesh. The four-phonon rates are sampled at random, so the lifetime and share of a mode that is scattered mostly that way can be far off.", "It would be 12% higher without four-phonon scattering, the same with one isotope of each element, and the same by relaxation times, which treat every collision as resisting the flow. Tunnelling between modes gives 40% of it, or 0.82 W/(m K), which is left out of the shares of the heat above. Our own correction for the longest sound waves, which phono3py's mesh samples poorly, gives 12% of the conductivity. In grains of 100 nm, whose walls scatter every phonon, it is 1.80 W/(m K), or 89% as much. That includes 0.82 W/(m K) of tunnelling, which was calculated again with the walls' scattering added to the modes' widths. Of the heat in those grains, tunnelling aside, half is carried below 61 cm⁻¹ and nine tenths below 310, and the lowest three branches carry 72%. With tunnelling, the conductivity within such a grain is 2.00 W/(m K) along a, 1.55 along b and 1.82 along c. Tunnelling isn't calculated again for the mean values without four-phonon scattering and with one isotope of each element, but is held at 0.82 W/(m K).", "By the fitted force constants, the lowest optical mode at Γ is 89 cm⁻¹, with 41% of its kinetic energy on O (18% on O1 and 14% on O3), 34% on Ge and 17% on Ga; and the lowest mode of the waves that double the cell, at the zone-boundary point q = (1, 0, 0) ≡ (0, 1, 0), is 56 cm⁻¹, with 60% of its kinetic energy on Ga, 25% on O (13% on O2 and 10% on O3) and 13% on Ge. A mode can be low because its atoms are heavy, so these shares needn't show which atom is held most loosely.", "At 600 K its phonons are strongly damped. Heat then also shifts their frequencies, which is left out, and can change the value by a third or more.", "A separate calculation of its harmonic spectrum, by frozen waves, found no imaginary mode at its own wavevectors."]}, "run_times": {"this_property": ["Drawing of randomly displaced supercells: 2 s on 4 vCPUs (AMD EPYC).", "r²SCAN single point, 68 runs: from 4 s (60 atoms, 2×2×2 k-mesh) to 45 s (100 atoms, 2×2×2 k-mesh) on 16 vCPUs, summing to 17 min.", "r²SCAN single point, 6 runs (60 atoms): from 20 s (4 k-points) to 28 s (6 k-points) on 4 vCPUs (Intel Xeon), summing to 2.5 min.", "r²SCAN DFPT permittivity and Born charges with their ground state (20 atoms, 75 k-points, further k-points of its own for the field's response): 17 s on 16 vCPUs (AMD EPYC).", "phono3py and FourPhonon, phonon Boltzmann transport with three-phonon scattering and randomly sampled four-phonon processes, after a fit of force constants to given forces (20 atoms, 350 three-phonon q-points): 5.7 min on 16 vCPUs (AMD EPYC).", "Together these used 6.2 vCPU-hours."]}}